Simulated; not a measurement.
{"formula": "VPS4", "space_group": "C2/m", "property": "relaxed structure and formation energy", "method": {"name": "r²SCAN+rVV10", "program": "dft", "known_error": "On layered crystals in our tests, it missed measured formation enthalpies by 0.08 eV per atom and volumes by 1.9% on average. Its competing phases and elements may have used any of our builds. Put on one zero, their energies agreed within 0.13 meV per atom in nine of ten, but about one magnetic run in fifty ended in another state."}, "notes": ["The hull is built from a list of measured and predicted phases of these elements, in the same method. Most of those were relaxed by a learned potential and then loosely by DFT, which in a few left the potential's cell as it was.", "In our tests the cohesive energies of 22 transition metals missed by 0.4 eV per atom on average, and a compound carries its elements' errors in proportion.", "A label such as S1 counts that element's sites, in the structure's order.", "The formation energy is relative to bcc V, black P (measured enthalpies usually start from red P or else from white P, which lies higher) and orthorhombic S₈.", "Our list of phases has no other structure of this formula, so none was compared.", "Its gap is called direct or indirect in the zone of the magnetic cell, which is twice as large as the crystal's primitive cell and folds its bands.", "Without a U, the gap in r²SCAN+rVV10 of a compound with moments on an open d shell can be several times too narrow.", "r²SCAN+rVV10 can choose the wrong magnetic order, or give one to a crystal that really has none."], "caution": "Some of these results are doubtful; see the notes after them.", "structure": {"cell": {"a": 10.899, "b": 7.277, "c": 6.225, "beta": 91.45}, "sites": [["V", "4g", 0, 0.247, 0], ["P", "4i", 0.3013, 0, 0.1685], ["S", "4i", 0.1098, 0, 0.1981], ["S", "4i", 0.3671, 0, 0.8604], ["S", "8j", 0.1313, 0.2646, 0.699]], "relaxed_in": "r²SCAN+rVV10", "before_relaxation": {"source": "a calculated one from the Open Quantum Materials Database", "space_group": "C2/m", "cell": {"a": 11.06, "b": 7.008, "c": 6.557, "beta": 91.07}, "sites": [["V", "4g", 0, 0.2315, 0], ["P", "4i", 0.304, 0, 0.1634], ["S", "4i", 0.1115, 0, 0.2005], ["S", "4i", 0.3721, 0, 0.8704], ["S", "8j", 0.1301, 0.2565, 0.7094]]}}, "values": {"formation_energy_eV_per_atom": -0.673, "energy_above_hull_meV_per_atom": 0, "cohesive_energy_eV_per_atom": 4.14, "band_gap_eV": 0.59, "gap_is_direct": false, "least_direct_gap_eV": 0.63, "density_g_per_cm3": 2.83, "volume_Å3_per_atom": 20.56, "magnetic_order": "antiferromagnetic", "kind_of_order_is_decided_in_this_method": true, "net_moment_μB_per_formula_unit": 0.0, "dimensions_of_bonding": 2, "is_polar": false, "nearest_neighbours_Å": {"P–S": 2.03, "V–S": 2.39}, "neighbours": {"V": "6 S (2 at 2.39, 2 at 2.47 and 2 at 2.49 Å) [VS₆ octahedron, angles 83 to 98°]", "P": "4 S (2 at 2.03, 1 at 2.06 and 1 at 2.10 Å)", "S1": "1 P at 2.10 Å and 2 V at 2.47 Å", "S2": "1 P at 2.06 Å and 2 V at 2.49 Å", "S3": "1 P at 2.03 Å and 1 V at 2.39 Å (P–S–V 87°)"}, "shortest_distances_of_other_pairs_Å": {"V–V": 3.59}, "lowest_mixture_of_other_formulas": [{"formula": "V2P4S13", "space_group": "P-1", "share_of_atoms": 0.754, "formation_energy_eV_per_atom": -0.515, "structure_is_from": "the Materials Project"}, {"formula": "V5S8", "space_group": "C2/m", "share_of_atoms": 0.206, "formation_energy_eV_per_atom": -1.218, "structure_is_from": "the Materials Project"}, {"formula": "VPS3", "space_group": "C2/m", "share_of_atoms": 0.04, "formation_energy_eV_per_atom": -0.792, "structure_is_from": "the Materials Project"}], "energy_above_that_mixture_meV_per_atom": -3}, "notes_on_the_results": {"notes": ["DFT reaches this structure both by itself and after a learned potential has taken the relaxation's first steps. Its relaxation looked for no distortion of lower symmetry, except any that an order of spins or orbitals brings. A separate calculation of its harmonic phonons, in the same method, gave an imaginary mode. That may mean that the crystal would distort at 0 K, but in a metal or a magnet it can also be only an error of that calculation. These values are for the structure as given.", "Through its 6 S, V shares edges with 2 V and 2 P, and corners with 2 P. Through its 4 S, P shares edges with 2 V, and corners with 2 V.", "The strongest bonds, judged by their lengths, form layers, and the shortest contact between those is S–S at 3.63 Å."]}, "run_times": {"relaxation_and_ground_state": ["The learned potential PET-OMat, first guess at the structure, which DFT may not use (12 atoms): 8 s on 4 vCPUs (Intel Xeon).", "r²SCAN+rVV10 single point, 3 runs (12 atoms): from 8 s (72 k-points, light settings) to 18 s (36 k-points, spin-polarised) on 4 vCPUs (AMD EPYC), summing to 41 s.", "r²SCAN+rVV10 single point, 18 runs (spin-polarised): from 7 s (12 atoms, 72 k-points, light settings) to 26 s (24 atoms, 45 k-points, light settings) on 16 vCPUs, summing to 3.1 min.", "r²SCAN+rVV10 relaxation, 6 runs (spin-polarised): from 10 s (12 atoms, 72 k-points, 3 steps) to 26 s (24 atoms, 45 k-points, 8 steps) on 16 vCPUs (AMD EPYC), summing to 1.8 min.", "r²SCAN+rVV10 single point with band energies, 2 runs (24 atoms, 75 k-points, spin-polarised): 20 s (bands at 25 k-points) and 38 s (bands at 79 k-points) on 16 vCPUs (AMD EPYC).", "Together these used 98 vCPU-minutes."]}}